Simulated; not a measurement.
{"formula": "Cu2GaAlTe4", "space_group": "I-4", "property": "surface energy and band edges", "of": {"face": "(0 0 1)", "terminations": ["Cu (out of CuGa), with 2 Te at 1.50 Å beneath it as cut", "Ga (out of CuGa), with 2 Te at 1.50 Å beneath it as cut"]}, "method": {"name": "r²SCAN+rVV10 on a slab, with HSE06 for the band edges that are marked so", "program": "dft", "known_error": "In our tests on ten faces, ionisation energies were on average 0.4 eV off in HSE06 and 0.8 in r²SCAN, and up to 1.1 and 1.7 too low (MgO), and seven faces' affinities 0.3 and 0.4 eV off on average, and up to 0.9 and 1.2; the surface energy is untested."}, "notes": ["The band edges given are the crystal's own.", "The surface stress is rough: in our test on one face of a metal, it went from 0.8 to 1.9 N/m with the mesh and the thickness.", "The cut shares one plane's atoms unevenly between the two sides, and a face that ends in a whole plane can have very different values.", "The cut breaks 5.5 Cu–Te (2.56 Å) and 5.5 Ga–Te (2.64 Å) bonds per nm², for the two new faces together.", "The slab's two sides differ, so its energy and stress are their means, and any pair of numbers is in the order of the terminations.", "The slab is bare and stoichiometric. A learned potential (PET-OMat) chose its cut and starting positions, from which r²SCAN+rVV10 relaxed it, with its middle held. A reconstruction may have been missed.", "The remaining notes are on the crystal's structure and ground state.", "r²SCAN+rVV10 puts Cu's and Ag's filled d levels too high, so such a compound's gap is typically 0.6 to 1.1 eV too narrow, and can close.", "With spin–orbit coupling a gap in r²SCAN+rVV10 is usually too narrow, so it needn't be nearer the real one than the gap without."], "caution": "Some of these results are doubtful; see the notes after them.", "values": {"mean_surface_energy_J_per_m2": 0.71, "ionisation_energy_eV": [5.67, 4.8], "electron_affinity_eV": [4.7, 3.82], "ionisation_energy_hse06_eV": [6.07, 5.05], "electron_affinity_hse06_eV": [4.48, 3.46], "work_function_eV": [5.58, 4.7], "mean_tensile_surface_stress_averaged_over_directions_N_per_m": 0.7, "outer_atoms_move_out_from_slab_middle_A": [{"Cu": -2.23}, {"Ga": -1.37}]}, "structure": {"cell": {"a": 6.009, "c": 11.95}, "sites": [["Cu", "2a", 0, 0, 0], ["Cu", "2c", 0, 0.5, 0.25], ["Ga", "2b", 0, 0, 0.5], ["Al", "2d", 0, 0.5, 0.75], ["Te", "8g", 0.2395, 0.2497, 0.1253]], "relaxed_in": "r²SCAN+rVV10", "starting_structure": "a calculated one from the Open Quantum Materials Database", "slab": {"atoms": 32, "thickness_A": 23.9, "surface_cell": {"a": 6.01, "b": 6.01, "gamma": 90.0}}}, "ground_state": {"method": "r²SCAN+rVV10", "program": "dft", "energy_above_hull_meV_per_atom": 1, "magnetic_order": "none"}, "notes_on_the_results": {"notes": ["Relaxing forms new Cu–Ga bonds of 2.46 Å.", "It moves Cu atoms by up to 2.4 Å, so the values are of a face that has rearranged, and may no longer end as it was cut.", "The slab has no gap, because its faces have states of their own or charge passes between them. Moments or a larger reconstruction could open a gap and lower the energy.", "HSE06 was run on a mesh that is coarse for a slab with no gap, so its band edges are less sure.", "The values leave out spin–orbit coupling, which takes the crystal's gap from 0.98 to 0.82 eV, and can move both band edges.", "Another cut of this face, which the learned potential puts about as low or lower, wasn't calculated to the end or failed a check."]}, "run_times": {"this_property": ["The learned potential PET-OMat, first guess at the structure, which DFT may not use (8 atoms): 8 s on 4 vCPUs (Intel Xeon).", "The learned potential PET-OMat, screening and relaxations of candidate slabs, 3 runs (at most 128 atoms): from 53 s (1 face) to 5.8 min (14 faces) on 16 vCPUs (AMD EPYC), summing to 8.2 min.", "r²SCAN+rVV10 single point, 16 runs (cell with vacuum): from 19 s (24 atoms, 9 k-points) to 4.8 min (24 atoms, 81 k-points) on 16 vCPUs, summing to 14 min.", "r²SCAN+rVV10 single point, 7 runs: from 9 s (8 atoms, 60 k-points) to 2.2 min (8 atoms, 891 k-points) on 4 vCPUs, summing to 4.1 min.", "r²SCAN+rVV10 relaxation in a fixed cell, 7 runs (cell with vacuum): from 30 s (24 atoms, 9 k-points, 4 steps) to 1.8 min (32 atoms, 36 k-points, 5 steps) on 16 vCPUs (AMD EPYC), summing to 5.7 min.", "r²SCAN+rVV10 relaxation in a fixed cell (24 atoms, 9 k-points, cell with vacuum, 5 steps): 2.0 min on 4 vCPUs (Intel Xeon 6975P-C).", "r²SCAN+rVV10 relaxation in a fixed cell (24 atoms, 36 k-points, cell with vacuum, 6 steps): 7 s on one H100 GPU.", "r²SCAN+rVV10 single point with band energies, 3 runs (bands at 20 k-points, cell with vacuum): from 53 s (32 atoms, 12 k-points) to 67 s (40 atoms, 9 k-points) on 16 vCPUs (AMD EPYC), summing to 3.0 min.", "r²SCAN+rVV10 single point with band energies, 2 runs (8 atoms, bands at 1 k-point): 8 s (32 k-points) and 10 s (75 k-points) on 4 vCPUs (AMD EPYC).", "HSE06 single point with band energies (8 atoms, 75 k-points, bands at 4 k-points): 38 s on 16 vCPUs (AMD EPYC).", "HSE06 single point, 4 runs (24 atoms, cell with vacuum): from 5.4 min (4 k-points) to 24 min (16 k-points) on 16 vCPUs (AMD EPYC), summing to 43 min.", "Together these used 20 vCPU-hours and 7 s of an H100.", "These runs were for 5 cuts of its faces together."]}}